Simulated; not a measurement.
{"material": "amorphous Hf₀.₆Nb₀.₄O₂.₂ on monolayer MoS₂", "family": "amorphous insulators on monolayer channels", "design": {"channel": "MoS2", "host": "Hf", "guest": "Nb", "share": 0.4, "nitrogen": 0}, "what": "one periodic stack of amorphous Hf₀.₆Nb₀.₄O₂.₂ and monolayer MoS₂, with two interfaces", "formula": "Hf21Mo12Nb14H8O81S24", "method": "A stack is periodic, with one perfect trigonal prismatic sheet of 12 formula units between the two faces of a film of the insulator. The film was melted and quenched alone by the learned potential PET-MAD, with every mass set to 25 u, and four hydrogens on each face, which extra anions balance (two H₂O in an oxide). Restraints kept it within 21 Å, the anions apart, and each hydrogen on an anion near its face. That potential, with D3's dispersion, laid the sheet on the film and set the stack's height. Then r²SCAN+rVV10 relaxed its atoms for up to about eight steps at Γ, and r²SCAN at one other k-point lined up the sheet and the film's middle by the potentials at their atoms. The insulator's edges are medians over 6 cells of the glass alone, which PET-MAD quenched and r²SCAN relaxed. They are from PBE0 with 1/ε∞ of exact exchange, in one snapshot of PET-MAD's zero-point and 300 K vibrations. The sheet is cut from the 2H crystal, as r²SCAN+rVV10 relaxes that. Its edges are the free sheet's in HSE06, each moved as spin–orbit coupling moves r²SCAN's. The code is our DFT code, but for the crystal, the spin–orbit shifts and the glass's ε∞, which are VASP's.", "check_against_measurements": {"summary": "This method failed its check, against 20 barriers for holes by photoemission on MoS₂ and WS₂ of one or more layers. A change of insulator was 1.31 eV off (root mean square), where 0.5 was allowed and predicting no change gives 1.28. The values were 1.0 eV off, and the worst, one each of TiO₂ and ZnO, 2.5 eV. Three changes of channel on silica were 0.95 eV off, against 0.57. Six conduction edges by internal photoemission were from 0.4 eV too low to 1.4 eV too high. These figures are from before hydrogen was tethered to the anions in the melt. The channel's gap, which the barrier for electrons subtracts, is unchecked, as are the density, the permittivity and the bonds.", "properties": {}}, "caveats": ["The barriers rest on the dipoles of the film's faces, which the potential and the assumed amount of hydrogen set, and the standard errors leave that out. The potential feels no long-range field, and nothing keeps a film unpolarised. So a stack's barriers are for the film's middle, between faces whose own can differ by 2 eV. An insulator that is grown on a sheet may meet it quite differently, and its screening of the sheet's gap isn't included.", "A stack has a gap if r²SCAN gives it over 0.3 eV at its one k-point. The others are averaged in, and the mean is unsound if they are the majority.", "By our own rule, a cell is partly crystallised if its cations' strongest Bragg peak is over half a perfect crystal's. Glassy ones have 0.15 to 0.4 of it, and some lie between.", "The hybrid's gaps of these glasses can miss those of real films by about 2 eV either way. Silica's is 9.9 eV against a measured 8.9 (Afanas'ev and Stesmans, 2000).", "The quick quench leaves defects in some films, such as molecules of water, or silicon with under four anions."], "against_photoemission": "This very pair wasn't compared. In the check's Hf₀.₆₄Al₀.₃₆O₁.₈₂ on multilayer MoS₂, the barrier for holes is 0.34 eV below one group's measured value. In the check's HfO₂ on multilayer MoS₂, the barrier for holes is 0.19 eV above the median of 2 series of measurements (whose values span 0.2 eV). This design may miss by another amount.", "this_stack": {"electron_barrier_ev": 0.493, "hole_barrier_ev": 2.938, "r2scan_gap_at_one_k_point_ev": 1.761}, "mean_of_all_stacks": {"electron_barrier_ev": 1.162, "hole_barrier_ev": 2.266, "percent_with_a_gap": 100.0}, "partly_crystallised": false, "strongest_bragg_peak_of_the_cations": 0.481, "closest_pair_across_without_hydrogen": {"atoms": "S–O", "angstrom": 3.04}, "hydrogens_on_no_anion": 0, "oxygens_with_two_or_more_hydrogens": 2, "quench_ps": 14.4, "structure_from_learned_potential": {"lattice_angstrom": [[11.0, 0.0, 0.0], [-5.5, 9.526, 0.0], [0.0, 0.0, 24.67]], "sites_fractional": [["Mo", 0.1517, 0.6473, 0.0589], ["S", 0.8195, 0.3131, 0.997], ["S", 0.8176, 0.3143, 0.1227], ["Mo", 0.3181, 0.9811, 0.0589], ["S", 0.9851, 0.6462, 0.9953], ["S", 0.9849, 0.6484, 0.1215], ["Mo", 0.1513, 0.1471, 0.0587], ["S", 0.8162, 0.8115, 0.9954], ["S", 0.8192, 0.8161, 0.1201], ["Mo", 0.3176, 0.4804, 0.059], ["S", 0.9863, 0.1501, 0.9962], ["S", 0.9844, 0.146, 0.122], ["Mo", 0.4849, 0.8143, 0.0587], ["S", 0.15, 0.4786, 0.9969], ["S", 0.152, 0.4815, 0.1225], ["Mo", 0.4847, 0.3133, 0.059], ["S", 0.1522, 0.9812, 0.9955], ["S", 0.1505, 0.98, 0.1215], ["Mo", 0.6507, 0.6464, 0.0585], ["S", 0.3183, 0.3143, 0.9959], ["S", 0.318, 0.3137, 0.122], ["Mo", 0.8187, 0.9815, 0.0577], ["S", 0.4835, 0.647, 0.9956], ["S", 0.4852, 0.6481, 0.1217], ["Mo", 0.6512, 0.1472, 0.0592], ["S", 0.3188, 0.8158, 0.9966], ["S", 0.3185, 0.815, 0.1219], ["Mo", 0.8185, 0.4803, 0.059], ["S", 0.485, 0.1473, 0.9959], ["S", 0.4838, 0.1466, 0.1219], ["Mo", 0.9851, 0.8137, 0.0579], ["S", 0.6514, 0.4796, 0.9957], ["S", 0.6518, 0.4809, 0.1218], ["Mo", 0.985, 0.3137, 0.0601], ["S", 0.6512, 0.9811, 0.9955], ["S", 0.6525, 0.9807, 0.1216], ["O", 0.2851, 0.7248, 0.6471], ["O", 0.5533, 0.6887, 0.6096], ["O", 0.8233, 0.3246, 0.7711], ["O", 0.7143, 0.9871, 0.393], ["O", 0.4657, 0.1304, 0.4311], ["Hf", 0.1827, 0.5016, 0.5954], ["Nb", 0.6259, 0.3398, 0.2982], ["Hf", 0.1673, 0.316, 0.4794], ["O", 0.0907, 0.8673, 0.475], ["O", 0.9405, 0.9719, 0.8964], ["O", 0.0391, 0.4744, 0.5249], ["Hf", 0.8847, 0.5319, 0.8029], ["O", 0.5805, 0.2628, 0.2355], ["O", 0.0182, 0.282, 0.605], ["O", 0.1812, 0.9133, 0.6944], ["Hf", 0.5741, 0.5308, 0.8149], ["O", 0.6426, 0.5217, 0.6309], ["O", 0.2607, 0.6519, 0.899], ["Hf", 0.6786, 0.1401, 0.7319], ["O", 0.6521, 0.1899, 0.3356], ["O", 0.2746, 0.0452, 0.8109], ["O", 0.2877, 0.7764, 0.7931], ["O", 0.5074, 0.758, 0.4713], ["Hf", 0.2614, 0.3813, 0.7249], ["O", 0.347, 0.5955, 0.7415], ["O", 0.8348, 0.9228, 0.6781], ["O", 0.3209, 0.4869, 0.6471], ["O", 0.7625, 0.59, 0.853], ["O", 0.2401, 0.0857, 0.5588], ["O", 0.1906, 0.184, 0.6898], ["O", 0.4148, 0.6453, 0.3571], ["O", 0.7189, 0.1692, 0.4536], ["Nb", 0.26, 0.0935, 0.634], ["Hf", 0.5888, 0.3874, 0.6939], ["O", 0.4823, 0.3388, 0.5191], ["O", 0.0499, 0.4921, 0.8179], ["O", 0.2845, 0.2557, 0.4405], ["Hf", 0.4726, 0.4614, 0.5793], ["Nb", 0.474, 0.4989, 0.342], ["Hf", 0.7508, 0.8858, 0.7555], ["O", 0.7158, 0.5032, 0.7543], ["Nb", 0.9848, 0.8882, 0.3944], ["O", 0.6578, 0.6913, 0.3414], ["O", 0.2015, 0.7184, 0.437], ["O", 0.0138, 0.5068, 0.6345], ["O", 0.522, 0.3332, 0.847], ["O", 0.7619, 0.2925, 0.5586], ["O", 0.5072, 0.1852, 0.7255], ["O", 0.7582, 0.0046, 0.5164], ["O", 0.6951, 0.4018, 0.4466], ["O", 0.5398, 0.5109, 0.4214], ["O", 0.0338, 0.2079, 0.3009], ["O", 0.5435, 0.8984, 0.5834], ["O", 0.7944, 0.1405, 0.6599], ["O", 0.4278, 0.5577, 0.8451], ["O", 0.0473, 0.2987, 0.7146], ["O", 0.6288, 0.6966, 0.7094], ["Hf", 0.0828, 0.7175, 0.6628], ["Hf", 0.8823, 0.8095, 0.85], ["O", 0.5775, 0.9131, 0.7194], ["O", 0.174, 0.9619, 0.3781], ["O", 0.0288, 0.1088, 0.5027], ["O", 0.4176, 0.288, 0.6329], ["Nb", 0.7943, 0.6769, 0.3049], ["Nb", 0.4771, 0.3113, 0.4447], ["O", 0.8075, 0.5054, 0.3026], ["O", 0.114, 0.7944, 0.5807], ["Hf", 0.0291, 0.9493, 0.5397], ["O", 0.1858, 0.3672, 0.8014], ["O", 0.7934, 0.7126, 0.2299], ["Nb", 0.8526, 0.0733, 0.4526], ["Nb", 0.3624, 0.6831, 0.4217], ["O", 0.0241, 0.7417, 0.8379], ["Nb", 0.9794, 0.2918, 0.7991], ["Hf", 0.843, 0.3697, 0.487], ["O", 0.9441, 0.8625, 0.3185], ["O", 0.8168, 0.3988, 0.8785], ["O", 0.2762, 0.415, 0.546], ["O", 0.426, 0.8979, 0.3918], ["Nb", 0.7544, 0.7357, 0.6435], ["Nb", 0.6032, 0.0717, 0.3938], ["O", 0.9768, 0.0557, 0.3982], ["O", 0.7283, 0.322, 0.6725], ["O", 0.8392, 0.8385, 0.4646], ["O", 0.3896, 0.0211, 0.6272], ["Hf", 0.4582, 0.7226, 0.6832], ["O", 0.2937, 0.3881, 0.3185], ["Nb", 0.3697, 0.8764, 0.5814], ["O", 0.8212, 0.8302, 0.5746], ["O", 0.2709, 0.6757, 0.548], ["Hf", 0.7432, 0.6151, 0.4593], ["O", 0.8952, 0.701, 0.6544], ["Nb", 0.4601, 0.1782, 0.8022], ["O", 0.4888, 0.3203, 0.3564], ["Nb", 0.8566, 0.3158, 0.6231], ["O", 0.969, 0.2784, 0.4543], ["O", 0.5739, 0.1034, 0.8098], ["O", 0.9353, 0.8965, 0.7781], ["O", 0.346, 0.9244, 0.5119], ["O", 0.0523, 0.02, 0.6187], ["O", 0.4447, 0.3886, 0.7493], ["O", 0.2481, 0.4974, 0.4395], ["Hf", 0.2727, 0.5948, 0.8245], ["Hf", 0.1031, 0.6856, 0.5115], ["Hf", 0.6345, 0.8034, 0.5366], ["O", 0.9311, 0.2153, 0.8637], ["O", 0.6158, 0.6075, 0.5232], ["O", 0.8251, 0.0931, 0.7657], ["Hf", 0.164, 0.8465, 0.7784], ["O", 0.0211, 0.6542, 0.7391], ["Hf", 0.985, 0.1307, 0.6641], ["O", 0.5728, 0.4921, 0.2799], ["O", 0.8694, 0.6812, 0.3921], ["O", 0.6855, 0.7605, 0.8202], ["Hf", 0.286, 0.9373, 0.4345], ["O", 0.8911, 0.5842, 0.5001], ["H", 0.7179, 0.645, 0.2076], ["H", 0.1919, 0.3256, 0.3099], ["H", 0.0012, 0.1432, 0.3315], ["H", 0.9574, 0.2219, 0.2907], ["H", 0.1992, 0.6894, 0.9044], ["H", 0.9458, 0.0616, 0.8891], ["H", 0.8315, 0.3186, 0.8826], ["H", 0.7228, 0.3734, 0.8899]]}, "structure_after_r2scan": {"lattice_angstrom": [[11.0, 0.0, 0.0], [-5.5, 9.526, 0.0], [0.0, 0.0, 24.67]], "sites_fractional": [["Mo", 0.0875, 0.6185, 0.0638], ["S", 0.7535, 0.2846, 0.0008], ["S", 0.7547, 0.2857, 0.1272], ["Mo", 0.2543, 0.9528, 0.0648], ["S", 0.9213, 0.619, 0.0002], ["S", 0.9211, 0.6187, 0.1269], ["Mo", 0.0878, 0.1187, 0.0638], ["S", 0.7541, 0.7849, 0.9999], ["S", 0.7537, 0.7868, 0.1259], ["Mo", 0.2545, 0.4523, 0.0636], ["S", 0.9219, 0.1202, 0.0005], ["S", 0.9207, 0.1187, 0.127], ["Mo", 0.4213, 0.7851, 0.0637], ["S", 0.0877, 0.4522, 0.0003], ["S", 0.088, 0.4521, 0.1272], ["Mo", 0.4213, 0.2855, 0.0641], ["S", 0.0893, 0.9524, 0.001], ["S", 0.0865, 0.9518, 0.1276], ["Mo", 0.5875, 0.6187, 0.0634], ["S", 0.2547, 0.2853, 0.0005], ["S", 0.2544, 0.2857, 0.1271], ["Mo", 0.7543, 0.9528, 0.063], ["S", 0.4214, 0.6186, 0.0003], ["S", 0.4212, 0.6185, 0.127], ["Mo", 0.5871, 0.1184, 0.0641], ["S", 0.2541, 0.7873, 0.0016], ["S", 0.2546, 0.7848, 0.1274], ["Mo", 0.7545, 0.4523, 0.0637], ["S", 0.4205, 0.1186, 0.0009], ["S", 0.4211, 0.1191, 0.1276], ["Mo", 0.9212, 0.7856, 0.0636], ["S", 0.5875, 0.4516, 0.0003], ["S", 0.5885, 0.4534, 0.127], ["Mo", 0.9214, 0.2859, 0.0639], ["S", 0.5868, 0.9521, 0.0002], ["S", 0.5881, 0.9519, 0.127], ["O", 0.3051, 0.7342, 0.644], ["O", 0.5793, 0.6988, 0.6044], ["O", 0.849, 0.3333, 0.7669], ["O", 0.7348, 0.9981, 0.3892], ["O", 0.4797, 0.1317, 0.4272], ["Hf", 0.2048, 0.5157, 0.5949], ["Nb", 0.631, 0.3422, 0.2988], ["Hf", 0.1828, 0.316, 0.4805], ["O", 0.1073, 0.8827, 0.4738], ["O", 0.9402, 0.9649, 0.8975], ["O", 0.0399, 0.4847, 0.5289], ["Hf", 0.9092, 0.5402, 0.8018], ["O", 0.5759, 0.2849, 0.2343], ["O", 0.0421, 0.2957, 0.6027], ["O", 0.2047, 0.9244, 0.6938], ["Hf", 0.5966, 0.5349, 0.8132], ["O", 0.6649, 0.5318, 0.6279], ["O", 0.2799, 0.6482, 0.8993], ["Hf", 0.709, 0.1539, 0.7255], ["O", 0.65, 0.1841, 0.3291], ["O", 0.3056, 0.0495, 0.8106], ["O", 0.3109, 0.7852, 0.7939], ["O", 0.5168, 0.7569, 0.4702], ["Hf", 0.2907, 0.3989, 0.7224], ["O", 0.3717, 0.6125, 0.7393], ["O", 0.8571, 0.9303, 0.6743], ["O", 0.3501, 0.5052, 0.6444], ["O", 0.7842, 0.5945, 0.8522], ["O", 0.2639, 0.1017, 0.5602], ["O", 0.212, 0.1955, 0.6924], ["O", 0.4302, 0.6517, 0.3564], ["O", 0.7373, 0.1854, 0.4458], ["Nb", 0.2815, 0.1062, 0.6362], ["Hf", 0.6183, 0.4022, 0.692], ["O", 0.5026, 0.3389, 0.5209], ["O", 0.0753, 0.5011, 0.8142], ["O", 0.2912, 0.2402, 0.4447], ["Hf", 0.4955, 0.4714, 0.577], ["Nb", 0.475, 0.4975, 0.3452], ["Hf", 0.7746, 0.8938, 0.7514], ["O", 0.7454, 0.5165, 0.7518], ["Nb", 0.0023, 0.9058, 0.3922], ["O", 0.6767, 0.6733, 0.364], ["O", 0.2131, 0.7231, 0.4364], ["O", 0.035, 0.5187, 0.634], ["O", 0.5515, 0.336, 0.8421], ["O", 0.7713, 0.3002, 0.5532], ["O", 0.537, 0.1992, 0.7249], ["O", 0.7673, 0.0131, 0.5118], ["O", 0.6999, 0.4116, 0.4402], ["O", 0.5155, 0.4949, 0.4253], ["O", 0.0198, 0.24, 0.3141], ["O", 0.5581, 0.9005, 0.5789], ["O", 0.8169, 0.1534, 0.6522], ["O", 0.4513, 0.563, 0.8425], ["O", 0.0805, 0.3293, 0.7091], ["O", 0.6513, 0.7075, 0.7048], ["Hf", 0.1033, 0.7272, 0.662], ["Hf", 0.8983, 0.8132, 0.8478], ["O", 0.6055, 0.9258, 0.7153], ["O", 0.1882, 0.9676, 0.3737], ["O", 0.0378, 0.115, 0.5054], ["O", 0.4382, 0.3, 0.6335], ["Nb", 0.8058, 0.6746, 0.3119], ["Nb", 0.4877, 0.3088, 0.447], ["O", 0.8155, 0.5042, 0.3069], ["O", 0.1273, 0.8057, 0.5787], ["Hf", 0.0583, 0.9658, 0.5419], ["O", 0.2121, 0.3768, 0.7982], ["O", 0.8296, 0.7201, 0.2368], ["Nb", 0.8685, 0.0902, 0.4502], ["Nb", 0.3699, 0.6828, 0.4218], ["O", 0.0441, 0.7492, 0.8357], ["Nb", 0.0076, 0.3027, 0.7937], ["Hf", 0.8554, 0.385, 0.4831], ["O", 0.9299, 0.8788, 0.3219], ["O", 0.846, 0.4051, 0.8762], ["O", 0.2967, 0.427, 0.5443], ["O", 0.4404, 0.8979, 0.3915], ["Nb", 0.7768, 0.7469, 0.6392], ["Nb", 0.6157, 0.0734, 0.3891], ["O", 0.0068, 0.0813, 0.4016], ["O", 0.7538, 0.3335, 0.6673], ["O", 0.8422, 0.8439, 0.4558], ["O", 0.4078, 0.0283, 0.6247], ["Hf", 0.4816, 0.7343, 0.6801], ["O", 0.2956, 0.3832, 0.3211], ["Nb", 0.3873, 0.8852, 0.5778], ["O", 0.8469, 0.8433, 0.5701], ["O", 0.2804, 0.6838, 0.5446], ["Hf", 0.7438, 0.6265, 0.4448], ["O", 0.9157, 0.7094, 0.6526], ["Nb", 0.4934, 0.1761, 0.8016], ["O", 0.4951, 0.323, 0.3553], ["Nb", 0.8803, 0.3299, 0.615], ["O", 0.9864, 0.2928, 0.4576], ["O", 0.6103, 0.1031, 0.8046], ["O", 0.9573, 0.9062, 0.7766], ["O", 0.3607, 0.9363, 0.5092], ["O", 0.0763, 0.0373, 0.6206], ["O", 0.4761, 0.4116, 0.7447], ["O", 0.2565, 0.4957, 0.438], ["Hf", 0.2965, 0.6034, 0.8242], ["Hf", 0.1085, 0.6943, 0.5098], ["Hf", 0.6571, 0.8099, 0.5314], ["O", 0.9486, 0.2144, 0.8557], ["O", 0.6389, 0.614, 0.5175], ["O", 0.8709, 0.1103, 0.751], ["Hf", 0.1876, 0.8544, 0.7783], ["O", 0.0462, 0.6635, 0.7374], ["Hf", 0.0048, 0.1458, 0.6665], ["O", 0.596, 0.5212, 0.2855], ["O", 0.9108, 0.697, 0.3874], ["O", 0.7059, 0.7633, 0.8145], ["Hf", 0.2983, 0.9417, 0.4315], ["O", 0.9021, 0.5953, 0.4895], ["H", 0.7587, 0.6528, 0.2127], ["H", 0.191, 0.333, 0.3159], ["H", 0.0015, 0.1647, 0.3395], ["H", 0.9827, 0.197, 0.2795], ["H", 0.2326, 0.6962, 0.9119], ["H", 0.9506, 0.057, 0.8908], ["H", 0.8602, 0.3247, 0.8811], ["H", 0.7595, 0.3874, 0.8933]]}, "definitions": "The barrier for holes is the channel's valence edge less the insulator's, and that for electrons is the insulator's conduction edge less the channel's. By our own rule, the glass's valence edge passes over one filled level for every 20 anions, which in oxides usually puts it 0.2 to 0.7 eV under the highest, and with nitrogen can put it further. Its conduction edge passes over up to as many empty levels that are spread over fewer than ten atoms.", "run_times": ["r²SCAN and HSE06 on the channel in our DFT code, 2 runs (3 to 12 atoms): 8 to 30 s each on 16 vCPUs (AMD EPYC, Intel Xeon).", "melt, quench and vibrations of the glass with PET-MAD, 6 runs (96 atoms): 1,964 to 2,461 s each on 4 vCPUs (AMD EPYC).", "r²SCAN relaxation of the glass in our DFT code, 6 runs (96 atoms): 124 to 821 s each on 16 vCPUs (AMD EPYC).", "levels of the glass in our DFT code, once with HSE06 and twice with dielectric-dependent PBE0, 6 runs (96 atoms): 454 to 756 s each on 16 vCPUs (AMD EPYC, Intel Xeon).", "melt and quench of the film with PET-MAD, 16 runs (124 atoms): 992 to 2,353 s each on 4 vCPUs (AMD EPYC, Intel Xeon).", "relaxation of the sheet on the film with PET-MAD and D3, 16 runs (160 atoms): 532 to 794 s each on 4 vCPUs (AMD EPYC).", "r²SCAN+rVV10 relaxation of the stack in our DFT code, 16 runs (160 atoms): 77 to 261 s each on 16 vCPUs (AMD EPYC, Intel Xeon)."]}